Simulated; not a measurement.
{"material": "amorphous Sn₆₄W₂₀Al₁₆ oxide", "nominal_atomic_percent": {"Al": 5.13, "O": 67.95, "Sn": 20.51, "W": 6.41}, "how_its_cells_were_made": "The learned potential PET-MAD-S 1.6 cooled 6 melts of about 100 atoms (starting temperature 3300 to 3800 K) at 72 to 85 K/ps, with its pressure corrected to DFT's, to 45% of their starting temperature, and then to 300 K in a few ps. VASP, in r²SCAN+rVV10 without spin, then relaxed each glass's atoms and volume at 0 K. Springs kept the hot anions from pairing. So fast a quench leaves more disorder than a real glass has, and the composition may really crystallise or unmix.", "cell": "Number 2 of 6. One cell's values scatter about the glass's.", "atoms_in_the_cell": {"Al": 4, "O": 67, "Sn": 20, "W": 7}, "structure": {"method": "A learned potential's quench, last relaxed in r²SCAN+rVV10 by our DFT code.", "cubic_cell_side_angstrom": 10.994, "positions_angstrom": {"Al": [[4.8, 5.89, 5.99], [2.01, 4.28, 10.99], [9.83, 2.83, 10.55], [8.96, 4.26, 4.15]], "O": [[6.27, 5.59, 0.17], [10.91, 2.5, 6.24], [6.26, 2.59, 1.21], [8.24, 5.66, 4.84], [0.84, 1.91, 2.95], [4.88, 4.35, 5.03], [8.24, 1.75, 10.62], [5.42, 3.07, 9.84], [4.54, 5.3, 2.11], [3.72, 2.45, 3.31], [8.69, 4.23, 10.7], [1.76, 4.4, 7.24], [10.57, 7.26, 8.32], [3.33, 9.18, 5.82], [7.9, 9.61, 8.17], [1.35, 8.6, 0.21], [7.52, 4.3, 7.62], [3.4, 2.88, 0.58], [8.55, 2.88, 5.21], [3.57, 10.04, 3.29], [9.53, 10.96, 6.79], [5.92, 8.87, 4.2], [2.01, 0.53, 5.03], [2.47, 0.3, 10.05], [1.19, 5.82, 10.23], [3.54, 6.75, 6.87], [6.35, 6.77, 6.11], [5.65, 10.17, 6.64], [6.58, 2.71, 3.6], [4.21, 1.64, 8.32], [4.93, 0.79, 0.02], [4.29, 8.31, 1.05], [4.77, 0.69, 4.62], [10.82, 9.41, 9.41], [7.34, 7.85, 0.3], [5.04, 7.89, 9.21], [7.57, 1.78, 7.87], [0.54, 9.41, 6.55], [0.92, 6.92, 5.53], [6.93, 6.61, 2.82], [10.0, 0.24, 3.91], [9.87, 4.95, 6.79], [2.0, 4.65, 1.85], [5.65, 2.2, 6.23], [1.89, 10.78, 1.51], [2.15, 7.69, 8.74], [2.16, 7.11, 2.62], [10.67, 4.72, 3.97], [1.25, 0.81, 7.85], [9.16, 3.13, 2.72], [7.85, 6.9, 8.84], [7.65, 0.44, 2.06], [0.21, 3.75, 0.4], [10.09, 9.97, 1.21], [2.24, 4.64, 4.43], [10.76, 1.35, 10.84], [4.9, 4.96, 7.66], [4.13, 6.6, 4.36], [2.23, 3.05, 9.61], [8.75, 7.92, 6.2], [9.97, 7.06, 10.97], [10.22, 3.0, 8.8], [6.86, 10.41, 10.54], [7.44, 0.18, 4.86], [0.76, 9.09, 3.29], [3.61, 5.27, 10.47], [8.88, 8.53, 3.44]], "Sn": [[9.08, 3.05, 7.16], [5.74, 7.11, 1.42], [2.6, 8.93, 1.89], [0.27, 3.62, 2.36], [0.63, 10.66, 10.79], [8.15, 6.11, 6.96], [1.09, 2.73, 8.04], [6.77, 8.68, 9.53], [7.45, 0.11, 6.81], [5.82, 3.17, 7.95], [5.05, 4.05, 0.53], [3.84, 6.37, 8.83], [1.98, 8.01, 6.73], [0.65, 5.01, 5.75], [7.45, 7.5, 4.48], [2.46, 0.86, 3.16], [8.22, 6.05, 10.64], [0.41, 0.46, 6.09], [8.31, 1.49, 3.68], [9.83, 9.06, 7.6]], "W": [[10.15, 9.69, 2.94], [0.46, 7.41, 9.96], [3.65, 1.63, 10.02], [3.05, 5.69, 3.22], [5.1, 2.65, 4.53], [4.75, 9.94, 5.05], [6.9, 1.02, 0.49]]}}, "density": {"method": "The volume that VASP's r²SCAN+rVV10 gave after the learned potential's quench.", "known_error": "It was 4% from the measured density (root mean square) in 45 oxide glasses and dense films.", "g_per_cm3": 6.05}, "thermal_conductivity": {"method": "Calculated by the harmonic theory of Allen and Feldman, in r²SCAN+rVV10 without spin, by our plane-wave PAW DFT code. That relaxed the cell's atoms again at its volume, to 0.003 eV/Å, and found its force constants by perturbation theory, at 500 eV and Γ. They were interpolated to 4×4×4 wavevectors, with the long-ranged forces of the Born charges. A mode's diffusivity sums its couplings to the others by the heat flux, and we gave that sum's delta function a Gaussian's standard deviation of 1.1 meV, which is four spacings of the lower half of the modes. The modes have Bose–Einstein statistics, and the structure is frozen at every temperature. Anharmonicity, the long free paths of sound waves, any electrons' heat and a film's interfaces are left out.", "known_error": "It usually reads low, and it failed its check on films. For about 55 bulk oxide glasses at room temperature, it gave a median 0.8 of the measured value, and 0.65 to 1.1 for eight in ten. About a quarter of those were measured as diffusivities, which we multiplied by our own heat capacities. For 19 oxide and nitride films the median was 0.8 too, but that range was 0.5 to 1.6, and it predicted the changes between one laboratory's films no better than assuming none. In–Zn and In–Ga–Zn oxides read 0.45 to 0.75, and no oxide of Hf or Zr could be checked. Other temperatures are nearly unchecked, and the cold values can be much lower still, as Si₃N₄'s was at 100 K.", "at_300_k_w_per_m_k": 0.672, "along_x_y_and_z_at_300_k_w_per_m_k": [0.721, 0.667, 0.629], "by_temperature_w_per_m_k": {"100 K": 0.386, "150 K": 0.5, "200 K": 0.577, "250 K": 0.632, "300 K": 0.672, "400 K": 0.725, "500 K": 0.755, "600 K": 0.774}}, "dielectric_response": {"method": "Perturbation theory in r²SCAN+rVV10 by our DFT code, on a shifted 2×2×2 mesh, with the ions' part from the harmonic modes at Γ. One soft mode can dominate that part in a cell.", "known_error": "These weren't themselves checked against measurements. In 356 oxide cells both constants were a median 2% above those of a method in VASP, whose static constant erred by about 25% against measured oxides. That one was 1.6 to 1.8 times too high for five of nine films with much La or Zr, and only 0.4 to 0.6 of the four highest measured constants, those of Nb₂O₅, SrTa₂O₆, LaLuO₃ and a bismuth borate.", "electronic_dielectric_constant": 3.91, "static_dielectric_constant": 12.2, "mean_born_charges_e": {"Al": 3.28, "O": -2.02, "Sn": 4.19, "W": 5.49}}, "run_times": ["r²SCAN+rVV10 relaxation, perturbation theory with a field and Allen–Feldman sums in our DFT code (98 atoms): 624 s on 16 vCPUs (AMD EPYC)."]}